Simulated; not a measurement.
{"film": "MoSi2", "face": "tetragonal MoSi₂(112)", "precursor": "MoH2Cp2", "co_reactants": ["SiH4"], "abbreviations": {"CpH": "cyclopentadiene, C5H6", "Cp": "cyclopentadienyl, C5H5"}, "about": "A calculated cycle of thermal atomic layer deposition (ALD), in growth on one face of the film itself, so it says nothing of nucleation on another material. Its values are calculated, and use a measurement only where they say so. The precursor and the process may never have been tried, and volatility wasn't calculated. * marks an adsorbed species, (g) a gas and (s) a solid. Formulas show which atoms are joined, and no multiple bonds.", "caveat": "In rev-vdW-DF2's tests of this slab with Cl, CO and an adatom, a finer k-mesh than the energies' moved an energy of adsorption by up to 0.02 eV (1.8%), a wider cell (where the site was the same) by 0.03 eV (2.3%), and more held layers by 0.09 eV (7.4%), where the percentages are of those energies' mean size. Its outer atoms shift off their symmetric places, in patterns that lie within 0.02 eV a cell of one another. The film is taken to be this form of the crystal, though it may grow in another, or be amorphous.", "series": ["Thermal ALD on tetragonal MoSi₂(112) with SiH4, in which the metal's precursor changes", "Thermal ALD on tetragonal MoSi₂(112) from MoH2Cp2, in which the co-reactant changes", "Thermal ALD from MoH2Cp2 and SiH4, in which the film or its face changes"], "conditions": "MoH2Cp2 at 10 Pa for 2 s, then SiH4 at 100 Pa for 10 s, each followed by 5 s in vacuum.", "method": {"slab": "The slab was cut from the crystal at rev-vdW-DF2's lattice (a = 3.215, c = 7.867 Å), and is 8.3 Å thick, with its lowest 57% of atoms held and Si outermost. In rev-vdW-DF2 it had the lowest surface energy of 19 endings of 9 low-index faces that aren't polar, each in its smallest cell, at chemical potentials midway between those of the film's equilibria with its two neighbouring solids.", "dft": "Plane-wave PAW DFT in our DFT code. Each adsorbed fragment and each step was calculated alone on a slab about 11 to 14 Å wide. Learned potentials proposed poses and paths, and rev-vdW-DF2 gave the structures and the adsorbates' harmonic vibrations. r²SCAN+rVV10, optB88-vdW and RPBE are single points on those. optB88-vdW is close kin to rev-vdW-DF2, so their agreement shows little. RPBE has no dispersion, and can leave a molecule unbound on those structures, which acts as a false barrier to its landing, so its kinetics means little for bulky precursors.", "network": "The steps were listed by rule: the loss of each ligand, the scissions of small fragments, chosen transfers of H and of ligands, and the ways to volatile products. A step outside that list may be faster. A metal complex or silane that any of our cycles doses is taken only in the pose in which it lands, even where a step makes it on the face. Some have a form that is lower by 0.2 to about 2 eV, so such a step can be far too slow. A larger ligand breaks down only by the one or two routes that a rough search with the learned potential PET-MAD found easiest, and takes H in one order. That choice matters: for one Ru precursor, adding other cycles' carbon fragments cut the growth 7 to 600 times, and the precursor's own deposition thousands of times.", "rates": "Harmonic transition-state theory, on the adsorbates' own modes less a saddle's lowest, with those under 50 cm⁻¹ raised to that, and ideal gases with their full entropy. There's no tunnelling, and equivalent paths count once. Diffusion and a molecule's landing in its adsorbed state are assumed to have no barrier. An atom joins or leaves a solid, with no barrier, as a bare adatom. On a flat face a lone one usually lies well above the solid, so the last ligand may leave more easily at a real step or island. A metal atom can also do so with one of the face's O, as at a kink, and in a further run with one halogen. Either can give etching, which may or may not be real. Where DFT's layers of a compound film's own elements, or of Al or Zn, gather into islands, atoms also pass straight between those and the solids, which can speed etching as well as growth, though a step's values are a lone adatom's. Other atoms first have to leave theirs.", "simulation": "Our own mean-field rate equations, with 15 sites a nm² and nothing fitted to measurements, ran from the clean face for up to 100 cycles. Residues can go on building up for thousands, so even a growth that isn't marked as still changing may later fall, or stop. By-products never return, one with a metal, Si or B but no C or H leaves no faster than its vapour pressure in that functional allows (where it isn't also a reactant, and the calculated solids and 100 Pa of O2 can make it up; RPBE's is often many powers of ten above the others', and can give false etching), and the face keeps its structure. In a cycle, residues stay on top and block the face, and a solid that their chemical potentials favour is only noted. The precursor was also run by itself, on the steps that all its cycles on this face share, and once more with its metal's carbides, nitrides, oxides and phosphides free to grow and one atomic layer of the film within reach. Any carbon of its own can also become graphite, with no barrier, in a third such run, and in no other. In those three its own O, and its N except on a nitride, are crowded as its other fragments are. No other solid has a surface of its own, so the model can miss the growth of an oxide that ends a real window. The cycles ended sooner only where they repeated exactly, or were very slow to integrate. Any others are marked as still changing if their deposit varied by over 5% plus 0.005 atoms a nm² in the last 30, unless they swing. A swing's mean can depend on the time steps. The metal and each calculated compound of the film's two elements can grow, with no barrier to nucleation or to mixing, though a bare metal atom reaches a compound only through its pure solid, and one atomic layer of the earlier film can react in each cycle, or in the whole of a reactant's run by itself. Many windows rest on that depth. Si or B that nothing takes up stays adsorbed, so its dose limits itself by assumption. Bare foreign adatoms that are under 1e-20 a site name no solid, unless the face also holds islands of them, or bare carbon chains.", "crowding": "A fragment's binding weakens as in DFT's layers of it, or of one with the same two or more atoms other than H, and steeply beyond the densest, which a small cell can make too sharp for a large ligand. Any other, and NH3, is raised by the layer's spreading pressure times its van der Waals footprint, and if it's volatile by at most its binding. Any attraction in DFT's layers is left out, unless single atoms gather into islands. A gas with a calculated vapour pressure counts as volatile above 1e-4 Pa, a sharp switch that can itself start or stop the growth. Only this cycle's own layers lend their curves, so another cycle on this face may crowd the same fragment differently. A molecule that may lie on top of the layer takes almost no room, so one that evaporates slowly can pile up past a layer. A metal complex's saddle is raised as its reactants are, and any other by the mean of its two sides. There are no hydrogen bonds between unlike species, so NH3 and H2O are hindered too much. In 5678 of our rev-vdW-DF2 calculations of a fragment or a saddle in a layer of another, made after this rule was chosen, the mean rise was 0.52 eV, and 0.80 eV by this rule, whose mean error was 0.50 eV (77% of the rises' mean size). 40% of those layers were of O, CO, Cl or F, and 75% on pure metals. A full layer can jam, since a step's products need their whole size in it, which can give a false lack of growth. Growth can be very sensitive to those sizes: making one residue 7% smaller cut one cycle's a hundredfold, and giving fragments that differ only in H their own sizes, in place of one, moved some onsets by over 200 K, in several functionals alike. The model also assumes that H crowds only H, that bare metal atoms crowd only each other, that a co-reactant's own O, N, halogen, Si, B, Al or Zn species crowd only each other (but for O beside a halide or oxide precursor), and that all the rest crowd each other. In DFT's layers those groups do crowd each other. The assumption stands in for a real layer's defects and for reactions on top of it, so the groups' amounts can add up to more than a real face holds. One further run has a single group. Where a layer was calculated in two cells, and its lone fragment binds more strongly in the wider one than in the narrower, that gain is left out, as is any smaller repulsion."}, "checks_against_measurements": ["This model missed our pass mark against published processes (70% of each outcome right, and temperatures within 50 K, better than guessing their median and 75% in order). So did an earlier version, whose cases guided its changes. It ran at its own doses, on flat faces, and is fitted to no case, but wasn't built blind to any. Growth counted, self-limited or not, at any temperature that the paper tried, unless one foreign solid stayed favoured. The figures are rev-vdW-DF2's. Its new cases are too few for a pass. Of 6 processes that grew the metal, it grew it in 3, but all of those are just old cases with one more dose. In 6 that grew an oxide or a nitride, it grew no metal, but nothing else either. For 7 precursors, its temperatures of decomposition were a mean 219 K from the published ones (42% of the absolute temperature; +162 K with its sign), or 120 K (23%; +40 K) if their carbon can become graphite, against 85 K for guessing their median. Many of the published ones are only upper bounds, and one is disputed. On the old cases, which are no test of the changes, it grew the metal in 19 of the 24 that did (RPBE in 4, and rev-vdW-DF2 in 2 if every adsorbate crowds every other), and wrongly in 3 of the 11 that didn't. It was off by 78 K (16%; +58 K) in 18 lowest reported temperatures of growth, against 47 K for guessing, and by 267 K (50%; +255 K) in 8 of decomposition, or 126 K (24%; +37 K) with graphite, against 86 K. Temperatures outside 50 to 650 °C count as those ends, and without graphite 9 of the 15 precursors didn't decompose below 650 °C. Most of the processes that grew the metal burn the ligands of Ru, Rh or Ir, and none confirms the model's growth from a chloride, or of a silicide or an aluminide.", "Against the tabulated enthalpies of 26 whole reactions of 12 precursors (halides, carbonyls and RuO₄), for each molecule of precursor, the mean absolute error was 1.57 eV (47% of the mean size) in rev-vdW-DF2, 1.59 (47%) in r²SCAN+rVV10, 1.94 (57%) in optB88-vdW and 1.76 (52%) in RPBE. Every one was too far uphill in every method, so the methods' spread doesn't show this error. VASP repeated three of them in all but RPBE, and was a further 0.05 to 0.36 eV uphill (2% to 13% of the error). In rev-vdW-DF2, 93 differences between them of over 0.3 eV (5.1 on average) were 15% off, and 95% had the right sign. So rev-vdW-DF2 missed our pass mark (0.5 eV and 15%). For 3 that burn two precursors' ligands, the mean absolute error was 5.53 eV (8.9% of the mean size) in rev-vdW-DF2, 4.46 (7.1%) in r²SCAN+rVV10, 5.67 (9.1%) in optB88-vdW and 4.88 (7.8%) in RPBE. So rev-vdW-DF2 missed our pass mark (the same).", "Against 15 barriers of small molecules on Ru, Rh, Ir and NiAl, derived from measurements (three are those of functionals that match molecular beams, one of them RPBE), the mean absolute error was 0.41 eV (46% of the mean size) in rev-vdW-DF2, 0.50 (55%) in r²SCAN+rVV10, 0.35 (39%) in optB88-vdW and 0.16 (18%) in RPBE. On average rev-vdW-DF2 put the 7 from the gas 0.56 eV (77%) too low, the 5 splittings on the surface 0.29 eV (31%) too low and the 3 recombinations 0.28 eV (22%) too high. In rev-vdW-DF2, 29 differences between them of over 0.2 eV (0.87 on average) were 58% off, and 86% had the right sign. So rev-vdW-DF2 missed our pass mark (0.2 eV and 25%, with differences under 50% off and 85% right in sign). RPBE met it. Trends between faces are barely tested. No measured case had a halogen, a precursor or a large ligand, or was on Mo or a silicide.", "Against 9 binding energies of H, O and small molecules on Ru, Rh and Ir, derived from measurements, the mean absolute error was 0.33 eV (29% of the mean size) in rev-vdW-DF2, 0.49 (43%) in r²SCAN+rVV10, 0.33 (29%) in optB88-vdW and 0.29 (25%) in RPBE. In rev-vdW-DF2, all of them were too strong. RPBE's error is mostly that of NH₃ and two alkanes, which it binds too weakly or not at all. In rev-vdW-DF2, 7 differences between them of over 0.2 eV (0.61 on average) were 25% off, and 100% had the right sign. So rev-vdW-DF2 missed our pass mark (0.2 eV and 25%, with differences under 50% off and 85% right in sign). Trends between faces are barely tested. No measured case had a halogen, a precursor or a large ligand, or was on Mo or a compound."], "this_network": {"fragments": 56, "steps": {"with a saddle": 74, "with no saddle on their lowest proposed path": 3, "with an estimated top": 3}, "layers": 12}, "how_steps_are_given": "Each functional's list is the reaction energy and the barrier (electronic, in eV), and log10 of the rate constant per second at 200, 300 and 400 °C. All are for the bare face, and count from reactants that lie apart, so crowding changes them. A rate is the constant times each reactant's coverage, and a landing's is for one site at its dose's pressure. The bonds and the prefactor are rev-vdW-DF2's, and the prefactor goes with the electronic barrier at 300 °C. The lists of fastest steps rank only scissions, chosen transfers and desorption, and not additions or most other reverse steps, which may be faster.", "cycle": {"simulation": "rev-vdW-DF2's at 650 °C", "outcome": "self-limited growth, with solid SiC favoured", "its last cycle's balance for each Mo atom, to two figures, without traces but with side reactions, which an endless supply of gas can make huge": "MoH2Cp2(g) + 2 SiH4(g) → MoSi2(s) + 0.68 CpH(g) + 3.3 C2H2(g) + 4.7 H2(g)", "route": "One closed route along that cycle's net flows, for one unit of MoSi2. Others run beside it, so its net reaction needn't be the balance.", "net": {"reaction": "MoH2Cp2(g) + 2 SiH4(g) → MoSi2(s) + 5 C2H2(g) + 5 H2(g)", "electronic energy, and free energy at 200, 300 and 400 °C with each gas at 1 bar, in eV": {"rev-vdW-DF2": [8.92, 3.49, 2.48, 1.46], "r²SCAN+rVV10": [9.53, 4.1, 3.1, 2.07], "optB88-vdW": [8.99, 3.56, 2.56, 1.53], "RPBE": [8.16, 2.74, 1.73, 0.7]}, "agreement": "The functionals agree on the sign at 300 °C, where they differ by up to 1.37 eV, or 56% of its mean size.", "by_other_methods": {"about": "Enthalpy at 298 K, partly from measurement. The gases and the solid's free atoms are in each method, in Gaussians, with rev-vdW-DF2's vibrations. The atoms condense by their elements' measured enthalpies of sublimation (CRC Handbook, 2000), and a compound forms from its elements in rev-vdW-DF2. It has no spin–orbit coupling, whose lowering of a heavy atom would put deposition further downhill. No rate or simulation uses it. Against the tabulated enthalpies of 12 reductions of gaseous halides and oxides by H₂, the mean absolute error was 0.46 eV (20% of the mean size) in ωB97M-V, 0.55 (23%) in ωB97M(2) and 0.35 (15%) in CCSD(T). So ωB97M-V missed our pass mark (0.5 eV and 15%). On the 26 reactions by which the slabs' methods were checked, the mean absolute error was 0.72 eV (21% of the mean size) in ωB97M-V, 0.85 (25%) in ωB97M(2) and 0.32 (9.4%) in CCSD(T). On the 3 that burn ligands, the mean absolute error was 1.68 eV (2.7% of the mean size) in ωB97M-V, 1.68 (2.7%) in ωB97M(2) and 0.32 (2.1%) in CCSD(T) (on the 1 that gave a value). No scored case had Rh or Ir.", "enthalpy_at_25_°C_eV": {"CCSD(T)": 7.06, "ωB97M-V": 7.42, "ωB97M(2)": 7.83}}}, "doses": [{"dose": "MoH2Cp2", "sum": "MoH2Cp2(g) → Mo(cyclo[CCHCHCHCH])* + 5/2 C2H2(g) + 3/2 H2(g)", "steps": [{"step": "MoH2Cp2(g) → MoH2Cp2*", "rev-vdW-DF2": [-1.34, 0.0, 3.7, 3.7, 3.7], "r²SCAN+rVV10": [-1.46, 0.0, 3.7, 3.7, 3.7], "optB88-vdW": [-1.41, 0.0, 3.7, 3.7, 3.7], "RPBE": [-0.1, 0.0, -0.4, -0.4, -0.3]}, {"step": "MoH2Cp2* → MoHCp2* + H*", "rev-vdW-DF2": [-0.91, 0.37, 9.5, 10.1, 10.6], "r²SCAN+rVV10": [-1.05, 0.4, 9.2, 9.9, 10.3], "optB88-vdW": [-0.89, 0.42, 9.0, 9.7, 10.2], "RPBE": [-0.46, 0.55, 7.6, 8.5, 9.2], "bonds_at_the_saddle": "Mo–H 2.12 Å", "log10_prefactor": 13.4}, {"step": "MoHCp2* → MoCp2* + H*", "rev-vdW-DF2": [-0.37, 0.35, 10.4, 11.0, 11.5], "r²SCAN+rVV10": [-0.46, 0.35, 10.4, 11.0, 11.4], "optB88-vdW": [-0.42, 0.36, 10.3, 11.0, 11.4], "RPBE": [-0.48, 0.31, 10.8, 11.4, 11.8], "bonds_at_the_saddle": "Mo–H 2.54 Å", "log10_prefactor": 14.1}, {"step": "MoCp2* → Mo(Cp)* + (Cp)*", "rev-vdW-DF2": [-1.89, 0.35, 9.7, 10.3, 10.8], "r²SCAN+rVV10": [-1.99, 0.41, 9.1, 9.8, 10.3], "optB88-vdW": [-1.82, 0.35, 9.7, 10.4, 10.8], "RPBE": [-2.09, 0.25, 10.8, 11.2, 11.5], "bonds_at_the_saddle": "Mo–C 2.69 Å", "log10_prefactor": 13.4}, {"step": "Mo(Cp)* → Mo(cyclo[CCHCHCHCH])* + H*", "rev-vdW-DF2": [0.13, 2.1, -8.1, -4.4, -1.9], "r²SCAN+rVV10": [0.09, 2.23, -9.4, -5.6, -2.8], "optB88-vdW": [0.12, 2.16, -8.7, -5.0, -2.3], "RPBE": [0.18, 2.22, -9.4, -5.5, -2.8], "bonds_at_the_saddle": "C–H 1.75 Å", "log10_prefactor": 14.0}, {"step": "(Cp)* → cyclo[CCHCHCHCH]* + H*", "rev-vdW-DF2": [-0.09, 1.48, -0.1, 2.4, 4.2], "r²SCAN+rVV10": [-0.15, 1.57, -1.1, 1.6, 3.5], "optB88-vdW": [-0.03, 1.52, -0.5, 2.1, 3.9], "RPBE": [0.04, 1.42, 0.5, 2.9, 4.6], "bonds_at_the_saddle": "C–H 1.54 Å", "log10_prefactor": 15.5}, {"step": "cyclo[CCHCHCHCH]* → CHCHCHCHC*", "rev-vdW-DF2": [-0.31, 0.82, 4.7, 6.1, 7.2], "r²SCAN+rVV10": [-0.44, 0.77, 5.2, 6.6, 7.5], "optB88-vdW": [-0.37, 0.81, 4.8, 6.2, 7.2], "RPBE": [-0.12, 0.84, 4.5, 5.9, 7.0], "bonds_at_the_saddle": "C–C 2.12 Å", "log10_prefactor": 13.4}, {"step": "CHCHCHCHC* → CHCHCHCH* + C*", "rev-vdW-DF2": [1.33, 2.41, -11.2, -6.8, -3.6], "r²SCAN+rVV10": [1.43, 2.61, -13.4, -8.5, -5.1], "optB88-vdW": [1.28, 2.3, -10.0, -5.8, -2.8], "RPBE": [1.16, 2.25, -9.6, -5.4, -2.4], "bonds_at_the_saddle": "C–C 2.89 Å", "log10_prefactor": 14.4}, {"step": "CHCHCHCH* → CHCHCHC* + H*", "rev-vdW-DF2": [-0.33, 0.84, 5.6, 7.0, 7.9], "r²SCAN+rVV10": [-0.37, 0.98, 4.1, 5.8, 6.9], "optB88-vdW": [-0.36, 0.86, 5.4, 6.8, 7.8], "RPBE": [-0.28, 0.81, 6.0, 7.3, 8.2], "bonds_at_the_saddle": "C–H 1.52 Å", "log10_prefactor": 14.4}, {"step": "CHCHCHC* → CHCHCH* + C*", "rev-vdW-DF2": [1.12, 1.88, -6.5, -3.1, -0.7], "r²SCAN+rVV10": [1.16, 1.95, -7.2, -3.6, -1.1], "optB88-vdW": [1.08, 1.92, -6.8, -3.4, -0.9], "RPBE": [1.09, 1.98, -7.5, -3.9, -1.4], "bonds_at_the_saddle": "C–C 2.07 Å", "log10_prefactor": 13.5}, {"step": "CHCHCH* → C2H2* + CH*", "rev-vdW-DF2": [-0.21, 1.11, 1.6, 3.6, 5.0], "r²SCAN+rVV10": [-0.33, 1.17, 1.0, 3.1, 4.5], "optB88-vdW": [-0.18, 1.17, 1.0, 3.1, 4.6], "RPBE": [0.01, 1.26, 0.1, 2.3, 3.9], "bonds_at_the_saddle": "C–C 1.83 Å", "log10_prefactor": 13.4}, {"step": "CH* + C* → CHC*", "rev-vdW-DF2": [-0.61, 1.48, -2.4, 0.4, 2.3], "r²SCAN+rVV10": [-0.64, 1.64, -4.1, -1.1, 1.1], "optB88-vdW": [-0.55, 1.5, -2.6, 0.1, 2.1], "RPBE": [-0.65, 1.5, -2.6, 0.1, 2.1], "bonds_at_the_saddle": "C–C 1.85 Å", "log10_prefactor": 13.3}, {"step": "2 C* → C2*", "times": "1/2", "rev-vdW-DF2": [-0.5, 1.51, -2.4, 0.4, 2.3], "r²SCAN+rVV10": [-0.55, 1.57, -3.0, -0.2, 1.9], "optB88-vdW": [-0.42, 1.55, -2.9, 0.0, 2.0], "RPBE": [-0.57, 1.51, -2.4, 0.3, 2.3], "bonds_at_the_saddle": "C–C 1.92 Å", "log10_prefactor": 13.6}, {"step": "C2* + H* → CHC*", "times": "1/2", "rev-vdW-DF2": [-1.06, 1.01, 2.7, 4.5, 5.7], "r²SCAN+rVV10": [-1.11, 1.16, 1.0, 3.1, 4.6], "optB88-vdW": [-1.02, 1.01, 2.6, 4.5, 5.7], "RPBE": [-1.02, 1.08, 1.9, 3.8, 5.2], "bonds_at_the_saddle": "C–H 1.87 Å", "log10_prefactor": 13.3}, {"step": "CHC* + H* → C2H2*", "times": "3/2", "rev-vdW-DF2": [0.24, 1.21, 0.7, 2.9, 4.5], "r²SCAN+rVV10": [0.24, 1.29, -0.1, 2.3, 3.9], "optB88-vdW": [0.28, 1.27, 0.1, 2.4, 4.1], "RPBE": [0.26, 1.24, 0.5, 2.7, 4.3], "bonds_at_the_saddle": "C–H 1.77 Å", "log10_prefactor": 13.6}, {"step": "C2H2* → C2H2(g)", "times": "5/2", "rev-vdW-DF2": [2.32, 2.32, -6.7, -2.5, 0.4], "r²SCAN+rVV10": [2.58, 2.58, -9.5, -4.8, -1.5], "optB88-vdW": [2.24, 2.24, -5.8, -1.8, 1.1], "RPBE": [1.64, 1.64, 0.5, 3.5, 5.5], "log10_prefactor": 17.9}, {"step": "2 H* → H2*", "times": "3/2", "rev-vdW-DF2": [0.98, 1.68, -3.9, -0.9, 1.2], "r²SCAN+rVV10": [1.19, 1.86, -5.8, -2.5, -0.1], "optB88-vdW": [1.0, 1.76, -4.7, -1.6, 0.6], "RPBE": [0.97, 1.75, -4.6, -1.5, 0.7], "bonds_at_the_saddle": "H–H 0.95 Å", "log10_prefactor": 13.8}, {"step": "H2* → H2(g)", "times": "3/2", "rev-vdW-DF2": [0.06, 0.06, 11.5, 11.4, 11.4], "r²SCAN+rVV10": [0.06, 0.06, 11.5, 11.5, 11.4], "optB88-vdW": [0.08, 0.08, 11.3, 11.3, 11.2], "RPBE": [-0.02, 0.0, 12.3, 12.1, 12.0], "log10_prefactor": 12.0}]}, {"dose": "SiH4", "sum": "Mo(cyclo[CCHCHCHCH])* + 2 SiH4(g) → MoSi2(s) + 5/2 C2H2(g) + 7/2 H2(g)", "steps": [{"step": "Mo(cyclo[CCHCHCHCH])* → Mo* + cyclo[CCHCHCHCH]*", "rev-vdW-DF2": [2.08, 3.1, -18.3, -12.6, -8.6], "r²SCAN+rVV10": [2.21, 3.34, -20.9, -14.7, -10.4], "optB88-vdW": [2.04, 2.93, -16.5, -11.1, -7.3], "RPBE": [2.17, 2.85, -15.6, -10.4, -6.7], "bonds_at_the_saddle": "Mo–C 3.40 Å", "log10_prefactor": 14.7}, {"step": "cyclo[CCHCHCHCH]* → CHCHCHCHC*", "values": "as above"}, {"step": "CHCHCHCHC* → CHCHCHCH* + C*", "values": "as above"}, {"step": "CHCHCHCH* → CHCHCHC* + H*", "values": "as above"}, {"step": "CHCHCHC* → CHCHCH* + C*", "values": "as above"}, {"step": "CHCHCH* → C2H2* + CH*", "values": "as above"}, {"step": "SiH4(g) → SiH4*", "times": "2", "rev-vdW-DF2": [-0.23, 0.0, 5.2, 5.1, 5.1], "r²SCAN+rVV10": [-0.22, 0.0, 5.2, 5.1, 5.1], "optB88-vdW": [-0.28, 0.0, 5.2, 5.1, 5.1], "RPBE": [0.1, 0.1, 3.1, 3.6, 3.9]}, {"step": "SiH4* → SiH3* + H*", "times": "2", "rev-vdW-DF2": [-1.08, 0.46, 6.4, 7.2, 7.7], "r²SCAN+rVV10": [-1.25, 0.39, 7.2, 7.8, 8.3], "optB88-vdW": [-1.06, 0.55, 5.5, 6.4, 7.0], "RPBE": [-1.09, 0.6, 5.0, 6.0, 6.7], "bonds_at_the_saddle": "Si–H 1.83 Å", "log10_prefactor": 11.2}, {"step": "SiH3* → SiH2* + H*", "times": "2", "rev-vdW-DF2": [-0.35, 0.28, 8.9, 9.3, 9.6], "r²SCAN+rVV10": [-0.47, 0.24, 9.2, 9.6, 9.9], "optB88-vdW": [-0.28, 0.4, 7.5, 8.2, 8.7], "RPBE": [-0.2, 0.49, 6.6, 7.4, 8.0], "bonds_at_the_saddle": "Si–H 1.99 Å", "log10_prefactor": 11.7}, {"step": "SiH2* → SiH* + H*", "times": "2", "rev-vdW-DF2": [-0.22, 0.57, 6.9, 7.9, 8.6], "r²SCAN+rVV10": [-0.29, 0.65, 6.1, 7.3, 8.1], "optB88-vdW": [-0.13, 0.63, 6.4, 7.4, 8.2], "RPBE": [-0.25, 0.64, 6.2, 7.3, 8.1], "bonds_at_the_saddle": "Si–H 2.00 Å", "log10_prefactor": 13.0}, {"step": "SiH* → Si* + H*", "times": "2", "rev-vdW-DF2": [-0.4, 0.44, 8.8, 9.6, 10.1], "r²SCAN+rVV10": [-0.34, 0.53, 7.9, 8.8, 9.5], "optB88-vdW": [-0.42, 0.46, 8.6, 9.4, 10.0], "RPBE": [-0.44, 0.44, 8.8, 9.6, 10.1], "bonds_at_the_saddle": "Si–H 1.57 Å", "log10_prefactor": 13.4}, {"step": "CH* + C* → CHC*", "values": "as above"}, {"step": "2 C* → C2*", "times": "1/2", "values": "as above"}, {"step": "C2* + H* → CHC*", "times": "1/2", "values": "as above"}, {"step": "CHC* + H* → C2H2*", "times": "3/2", "values": "as above"}, {"step": "C2H2* → C2H2(g)", "times": "5/2", "values": "as above"}, {"step": "2 H* → H2*", "times": "7/2", "values": "as above"}, {"step": "H2* → H2(g)", "times": "7/2", "values": "as above"}, {"step": "Mo* → Mo(s)", "reaction_energy_eV": {"rev-vdW-DF2": -0.7, "r²SCAN+rVV10": -0.64, "optB88-vdW": -0.71, "RPBE": -0.48}}, {"step": "1/2 Mo(s) + Si* → 1/2 MoSi2(s)", "times": "2", "reaction_energy_eV": {"rev-vdW-DF2": -0.72, "r²SCAN+rVV10": -0.85, "optB88-vdW": -0.66, "RPBE": -0.72}}]}]}, "competing_reactions": {"fastest_steps_of_each_reactant_and_ligand": {"MoH2Cp2*": [{"step": "MoH2Cp2* → MoHCp2* + H*", "values": "as above"}, {"step": "MoH2Cp2* → MoH2Cp2(g)", "rev-vdW-DF2": [1.34, 1.34, 3.9, 6.2, 7.8], "r²SCAN+rVV10": [1.46, 1.46, 2.6, 5.2, 6.9], "optB88-vdW": [1.41, 1.41, 3.2, 5.6, 7.3], "RPBE": [0.1, 0.1, 13.0, 13.1, 13.1], "log10_prefactor": 18.0}, {"step": "MoH2Cp2* + H* → MoHCp2* + H2*", "rev-vdW-DF2": [0.07, 0.94, 3.1, 4.8, 5.9], "r²SCAN+rVV10": [0.14, 1.11, 1.4, 3.3, 4.7], "optB88-vdW": [0.11, 0.96, 2.9, 4.6, 5.8], "RPBE": [0.51, 1.01, 2.4, 4.2, 5.4], "bonds_at_the_saddle": "Mo–H 2.13 Å, H–H 0.92 Å", "log10_prefactor": 13.1}], "SiH4*": [{"step": "SiH4* → SiH4(g)", "rev-vdW-DF2": [0.23, 0.23, 11.5, 11.7, 11.8], "r²SCAN+rVV10": [0.22, 0.22, 11.5, 11.8, 11.9], "optB88-vdW": [0.28, 0.28, 11.0, 11.3, 11.5], "RPBE": [-0.1, 0.0, 13.0, 13.1, 13.1], "log10_prefactor": 13.7}, {"step": "SiH4* → SiH3* + H*", "values": "as above"}], "(Cp)*": [{"step": "(Cp)* → cyclo[CCHCHCHCH]* + H*", "values": "as above"}]}, "the_precursor_alone": {"about": "One dose and purge of the precursor on the clean face at 400 °C, in rev-vdW-DF2's simulation.", "gases_given_off_less_taken_up_per_nm2": {"MoH2Cp2(g)": -3.2, "CpH(g)": 3.2, "H2(g)": 1.7}, "left_on_each_nm2": {"Mo(Cp)*": 2.9, "Mo(cyclo[CCHCHCHCH])*": 0.28, "H*": 0.14}, "one_of_its_routes": "MoH2Cp2(g) → Mo(Cp)* + CpH(g) + 1/2 H2(g)", "steps": [{"step": "MoH2Cp2(g) → MoH2Cp2*", "values": "as above"}, {"step": "MoH2Cp2* → MoHCp2* + H*", "values": "as above"}, {"step": "MoHCp2* → MoCp2* + H*", "values": "as above"}, {"step": "MoCp2* → Mo(Cp)* + (Cp)*", "values": "as above"}, {"step": "(Cp)* + H* → CpH*", "rev-vdW-DF2": [-0.27, 0.92, 4.2, 5.9, 7.1], "r²SCAN+rVV10": [-0.23, 1.03, 3.1, 5.0, 6.3], "optB88-vdW": [-0.24, 0.97, 3.8, 5.5, 6.7], "RPBE": [-0.26, 0.83, 5.2, 6.7, 7.8], "bonds_at_the_saddle": "C–H 1.63 Å", "log10_prefactor": 14.0}, {"step": "CpH* → CpH(g)", "rev-vdW-DF2": [1.83, 1.83, -0.4, 2.9, 5.1], "r²SCAN+rVV10": [1.97, 1.97, -1.8, 1.7, 4.1], "optB88-vdW": [1.85, 1.85, -0.6, 2.7, 5.0], "RPBE": [0.84, 0.84, 10.2, 11.6, 12.5], "log10_prefactor": 19.0}, {"step": "2 H* → H2*", "times": "1/2", "values": "as above"}, {"step": "H2* → H2(g)", "times": "1/2", "values": "as above"}]}, "by_thermodynamics": {"about": "Each reactant's most favourable overall reaction by itself or with the film, whatever its rate, among the calculated solids and this network's gases, by rev-vdW-DF2's free energy at 300 °C.", "MoH2Cp2": {"reaction": "2 MoSi2(s) + MoH2Cp2(g) → 3 MoC(s) + 4 SiC(s) + 3 CH4(g)", "electronic energy, and free energy at 200, 300 and 400 °C with each gas at 1 bar, in eV": {"rev-vdW-DF2": [-5.44, -6.57, -6.76, -6.95], "r²SCAN+rVV10": [-5.77, -6.89, -7.08, -7.28], "optB88-vdW": [-6.06, -7.18, -7.37, -7.57], "RPBE": [-3.39, -4.51, -4.71, -4.9]}, "agreement": "The functionals agree on the sign at 300 °C, where they differ by up to 2.66 eV, or 41% of its mean size."}, "SiH4": {"reaction": "SiH4(g) → Si(s) + 2 H2(g)", "electronic energy, and free energy at 200, 300 and 400 °C with each gas at 1 bar, in eV": {"rev-vdW-DF2": [-0.24, -0.74, -0.84, -0.94], "r²SCAN+rVV10": [-0.18, -0.69, -0.78, -0.88], "optB88-vdW": [-0.2, -0.7, -0.8, -0.9], "RPBE": [0.0, -0.51, -0.6, -0.7]}, "agreement": "The functionals agree on the sign at 300 °C, where they differ by up to 0.24 eV, or 32% of its mean size."}}, "decomposition_in_the_gas": {"method": "Single points in Gaussian bases in our DFT code, on PBE0-D3(BJ) structures, for the single steps that a search with the learned potential OrbMol-v2 found likeliest. Saddles have transition-state theory's rates, and bonds that break without one a ceiling, from rejoining at every collision. The rates are for 10 Pa of the vapour in 100 Pa of N2, and are forward ones alone, so less is lost where the products rejoin. Surfaces, chains and routes of several steps aren't counted, and can be far faster. Against 5 measured rates of silanes' and aluminium alkyls' eliminations at high pressure, the rates were off by a mean factor of 18.1 in ωB97M-V, 19.8 in PBE0-D3(BJ) and 86.0 in r²SCAN-D4. As free-energy barriers, in ωB97M-V, 8 differences between them of over 0.2 eV (0.68 on average) were 29% off, and 100% had the right sign. So ωB97M-V missed our pass mark (tenfold, with differences under 50% off and 85% right in sign). No transition metal's rate was checked, nor the slowing at low pressure. These rates aren't in the simulation.", "MoH2Cp2": {"fastest_at_400_°C": "MoH2Cp2 → MoCp2 + H2", "doubts": ["Some of these results are doubtful; see the notes after them."], "log10 of a ceiling on the calculated channels' forward rate per second at 200, 300 and 400 °C": {"ωB97M-V": [-1.3, 1.6, 3.7], "PBE0-D3(BJ)": [-1.9, 1.2, 3.3], "r²SCAN-D4": [-2.4, 0.8, 3.0], "ωB97M(2)": [-4.0, -0.6, 1.8]}, "notes_on_the_results": {"doubts": ["The fastest channel, MoH2Cp2 → MoCp2 + H2, needs a change of spin, so its real rate may be lower by many powers of ten.", "CCSD(T)'s barrier of MoH2Cp2 → MoCp2 + H2 isn't given, as its restricted orbitals can't hold opposed spins."]}}, "SiH4": {"fastest_at_400_°C": "SiH4 → SiH2 + H2", "doubts": ["This molecule is one of the check's. At 837 °C and high pressure, ωB97M-V's rate for single molecules is 7.4 times too slow."], "log10 of the calculated channels' forward rate per second at 200, 300 and 400 °C": {"ωB97M-V": [-13.9, -9.4, -6.3], "PBE0-D3(BJ)": [-14.8, -10.2, -6.9], "r²SCAN-D4": [-15.2, -10.5, -7.2], "ωB97M(2)": [-14.9, -10.2, -7.0], "CCSD(T)": [-14.4, -9.8, -6.7]}}}}, "simulated_growth": {"about": "Simulated every 25 °C. Growth is the metal's atoms a nm² in the last cycle, and counts from 0.15. It's unlimited, as in chemical vapour deposition, if it's over 30 or if a dose of the precursor by itself still deposits over a quarter as much after 200 to 1,900 s of it, on the shared steps, which lack any traps or routes that this cycle's add. That deposit may then still be changing, by tenfold or more. What one reactant deposits otherwise is named at about that share, and etching is a net loss of the metal. Such rates assume an endless supply of gas. Self-limited growth needn't be saturated, since the cycle may clear the residues that stop a reactant by itself. A window is where growth is self-limited, the metal's share of the deposit is within 9 at.% of the film's, the precursor doesn't go on depositing with its residues, and no foreign solid is named. One is named only if it's favoured at the end of every dose (in unlimited growth, of the precursor's), among the elements and the incomplete set of compounds, nearly all binary, that were calculated. The face also has to hold over one atom a nm² of each of its foreign elements, even if only in whole ligands, so a solid may be favoured within a window too. Of several, the one that gains most for each of its atoms is named, though another may be more stable. All four functionals put every checked deposition from a halide, a carbonyl or RuO4 too far uphill, by about half of its enthalpy's mean size, so a lack of growth, or etching, may be false even where they agree.", "doubt": "Any metal from the precursor by itself grows at this compound face's rates, though it would soon cover the face, so such growth may be false. The precursor's carbon has no sink in the model's main runs, so any that stays shuts the face, and limits the growth by assumption. A lack of deposition by the precursor alone, or a window's upper end, is therefore no sign that it's stable. In the other limit, if its carbon can also become graphite with no barrier, which may be too easy, the precursor alone still stops up to 650 °C in rev-vdW-DF2. Other residues, or fragments that don't reach bare C, can still shut the face, so that is no sign of stability either. Near or below the simulated amounts of Si*, DFT's layers rebuild the face or react, so their saturation is unsure, and a real face may go on reacting.", "rev-vdW-DF2": {"outcomes": {"50 to 225 °C": "no growth of MoSi2", "250 to 625 °C": "no growth of MoSi2, with solid SiC favoured", "650 °C": "self-limited growth, with solid SiC favoured"}, "°C": [100, 150, 200, 250, 300, 350, 400], "Mo in a cycle": [0, 0, 0, 0, 0, 0, 0], "Si in a cycle": [0, 0, 0, 0, 0, 0, 0], "Mo from the precursor alone, with no sink for its carbon": [0, 0, 0, 0, 0, 0, 0], "Mo from the precursor alone, if its residues can form solids, and its carbon graphite, with no barrier": [0, 0, 0, 0, 0, 0, 0], "C left in broken ligands by its first dose": [8.3, 2.8, 0.47, 0.051, 0.022, 0.15, 1.5], "at_400_°C_where_the_cycles_give_no_growth": {"left_on_each_nm2": {"Si*": 17, "Mo(cyclo[CCHCHCHCH])*": 3.2}, "most_limiting_step": "The face is still slowly filling with C, of which the doses remove less than they bring."}}, "r²SCAN+rVV10": {"outcomes": {"50 to 275 °C": "no growth of MoSi2", "300 to 650 °C": "no growth of MoSi2, with solid SiC favoured"}, "°C": [100, 150, 200, 250, 300, 350, 400], "Mo in a cycle": [0, 0, 0, 0, 0, 0, 0], "Si in a cycle": [0, 0, 0, 0, 0, 0, 0], "Mo from the precursor alone, with no sink for its carbon": [0, 0, 0, 0, 0, 0, 0], "Mo from the precursor alone, if its residues can form solids, and its carbon graphite, with no barrier": [0, 0, 0, 0, 0, 0, 0], "C left in broken ligands by its first dose": [11, 4.5, 1.0, 0.14, 0.017, 0.026, 0.23], "at_400_°C_where_the_cycles_give_no_growth": {"left_on_each_nm2": {"Si*": 17, "Mo(cyclo[CCHCHCHCH])*": 3.1, "Mo(Cp)*": 0.17, "H*": 0.052}}}, "optB88-vdW": {"outcomes": {"50 to 200 °C": "no growth of MoSi2", "225 to 575 °C": "no growth of MoSi2, with solid SiC favoured", "600 °C": "self-limited growth, with solid SiC favoured", "625 to 650 °C": "self-limited growth, with solid SiC favoured; the precursor by itself deposits more if its residues can form MoC"}, "°C": [100, 150, 200, 250, 300, 350, 400], "Mo in a cycle": [0, 0, 0, 0, 0, 0, 0], "Si in a cycle": [0, 0, 0, 0, 0, 0, 0], "Mo from the precursor alone, with no sink for its carbon": [0, 0, 0, 0, 0, 0, 0], "Mo from the precursor alone, if its residues can form solids, and its carbon graphite, with no barrier": [0, 0, 0, 0, 0, 0, 0], "still_changing_in_the_last_cycle": "100 °C", "C left in broken ligands by its first dose": [8.4, 3.2, 0.57, 0.034, 0.0064, 0.059, 0.6], "at_400_°C_where_the_cycles_give_no_growth": {"left_on_each_nm2": {"Si*": 17, "Mo(cyclo[CCHCHCHCH])*": 3.2}, "most_limiting_step": "Mo(cyclo[CCHCHCHCH])* → Mo* + cyclo[CCHCHCHCH]*, in the dose and purge of SiH4. Its barrier on the bare face is 2.93 eV. Made ten times faster both ways, it raises the growth a few cycles later from 3.5e-06 to 3.5e-05, the most of 3 tried that pile up no residue. Over the last 20 of 200 more cycles the mean growth is 3.5e-05 with that haste, and 3.5e-06 without. It makes a bare adatom, which real growth may not need."}}, "RPBE": {"outcomes": {"50 to 400 °C": "no growth of MoSi2", "425 to 550 °C": "no growth of MoSi2, with solid SiC favoured", "575 to 650 °C": "no growth of MoSi2"}, "°C": [100, 150, 200, 250, 300, 350, 400], "Mo in a cycle": [0, 0, 0, 0, 0, 0, 0], "Si in a cycle": [0, 0, 0, 0, 0, 0, 0], "Mo from the precursor alone, with no sink for its carbon": [0, 0, 0, 0, 0, 0, 0], "Mo from the precursor alone, if its residues can form solids, and its carbon graphite, with no barrier": [0, 0, 0, 0, 0, 0, 0], "C left in broken ligands by its first dose": [0, 0, 0, 0, 0, 0, 0.0072], "at_400_°C_where_the_cycles_give_no_growth": {"left_on_each_nm2": {"Si*": 6.4, "Mo(cyclo[CCHCHCHCH])*": 0.12, "H*": 0.054}, "most_limiting_step": "The face is still slowly filling with C, of which the doses remove less than they bring."}}, "rev-vdW-DF2, if every adsorbate crowds every other": {"50 to 200 °C": "no growth of MoSi2", "225 to 625 °C": "no growth of MoSi2, with solid SiC favoured", "650 °C": "no growth of MoSi2"}}, "one_simulated_cycle": {"about": "Cycle 5 of rev-vdW-DF2's simulation at 650 °C, on each nm². Only the largest amounts are given.", "doses": [{"dose": "MoH2Cp2", "gases_given_off_less_taken_up": {"C2H2(g)": 0.51, "H2(g)": 0.34, "MoH2Cp2(g)": -0.32, "CpH(g)": 0.21}, "left_after_its_purge": {"Si*": 17, "Mo(cyclo[CCHCHCHCH])*": 3.1}, "change_in_solids": {"MoSi2(s)": 0.1}}, {"dose": "SiH4", "gases_given_off_less_taken_up": {"H2(g)": 1.1, "SiH4(g)": -0.64, "C2H2(g)": 0.54, "CpH(g)": 0.0093}, "left_after_its_purge": {"Si*": 17, "Mo(cyclo[CCHCHCHCH])*": 2.9}, "change_in_solids": {"MoSi2(s)": 0.21}}]}, "simulated_window_up_to_400_°C": {"rev-vdW-DF2": "none", "r²SCAN+rVV10": "none", "optB88-vdW": "none", "RPBE": "none", "agreement": "No functional has one.", "rev-vdW-DF2, if every adsorbate crowds every other": "none"}}